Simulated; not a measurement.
{"formula": "YWB4", "space_group": "Pbam", "property": "point defect", "of": {"defect": "Si on B's site", "site": ["B", "4h", 0.214, 0.8139, 0.5]}, "method": {"name": "r²SCAN supercell at one k-point, searched from several starting structures in PBEsol, corrected for its size, and set against HSE06's band edges", "program": "VASP 6.6.1, with our DFT code for the band edges and the permittivity, and pydefect 0.10.1 for the correction", "known_error": "Twenty donors' levels were 0.15 eV from measured ones on average, but the seven deeper than 0.1 eV were 0.4 off and the worst 1.4; formation energies were 0.5 eV off for Schottky and Frenkel pairs, nearly all in halides, and a like calculation of neutral oxygen vacancies was 0.8 eV off."}, "notes": ["Only the nearest neighbours are listed, so longer bonds may be left out.", "The remaining notes are on the crystal's structure and ground state.", "In an intermetallic compound, boride, carbide or silicide of a transition metal, the gap in r²SCAN can be too wide as well as too narrow."], "caution": "Some of these results are doubtful; see the notes after them.", "values": {"host_band_gap_eV": 0.42, "stable_charges": [1, 0], "transition_levels": [{"charges": "+1/0", "above_valence_band_eV": 0.42, "below_conduction_band_eV": 0.01, "kind": "shallow donor"}], "formation_energy_with_fermi_level_at_valence_band_top_eV": {"+1": 0.74, "0": 1.16}, "formation_energy_with_fermi_level_in_mid_gap_eV": 0.95, "growth_for_these_energies": {"favours_the_defect": "most", "chemical_potentials_from_elements_at_0_K_eV": {"Si": -0.21, "B": -0.43}, "in_equilibrium_with": ["solid YB₄ from the Materials Project", "solid WSi₂ from the Materials Project", "solid YSi from the Materials Project"]}}, "structure": {"cell": {"a": 6.03, "b": 11.653, "c": 3.62}, "sites": [["Y", "4g", 0.1272, 0.1494, 0], ["W", "4g", 0.1297, 0.4161, 0], ["B", "4h", 0.024, 0.693, 0.5], ["B", "4h", 0.1136, 0.5472, 0.5], ["B", "4h", 0.1341, 0.9681, 0.5], ["B", "4h", 0.214, 0.8139, 0.5]], "relaxed_in": "r²SCAN", "starting_structure": "a calculated one from the Materials Project"}, "ground_state": {"method": "r²SCAN", "program": "our DFT code", "energy_above_hull_meV_per_atom": 0, "magnetic_order": "none"}, "notes_on_the_results": {"notes": ["Charges from +1 to −1 were calculated, in a supercell of 96 atoms whose images lie 9.4 Å apart. There, at one mean-value k-point, away from Γ, VASP relaxed ten defect structures with PBEsol, and then, with r²SCAN, the best at each charge that the defect held. A relaxation stops, often at its first step in the second functional, once it is predicted to gain under 4 meV more in the first or 8 meV in the second, and that gain is counted. One that runs out of steps may have up to 50 meV left. The size correction (after Kumagai and Oba) uses a static permittivity of 28 to 33 by axis, from our DFT code's perturbation theory with r²SCAN. That functional gives this crystal a direct gap of only 0.43 eV, so the permittivity is a rough one, from a coarse k-mesh that avoids the points of high symmetry. Of three sites it is on the one that is lowest at a charge of +1, by 0.27 and 1.34 eV in PBEsol. Its other charges were started only there, and on another site its levels may differ. Of the four sites that B has, only three were calculated.", "Aligned by the mean electrostatic potential, HSE06's valence-band top lies 0.19 eV below r²SCAN's, and its conduction-band bottom 0.06 eV below r²SCAN's, whose gap is 0.30 eV with the supercell's settings. These values leave out spin–orbit coupling, which hardly changes the ground state's gap. Unless it is said below, a deep level stays put while those edges move, so its depth changes by that edge's shift.", "The level (+1/0) is shallow: no deeper state of its electron was found by a search that began in PBEsol, and a hydrogen-like model with a calculated band mass of 0.49 free-electron masses binds it by under 0.01 eV.", "At a charge of +1, it has 3 B at 1.94 to 2.03 Å, where B had 3 B at 1.82 to 1.87 Å.", "At a charge of −1 the extra electrons spread widely from each of the search's usual starting structures that settled in PBEsol, whose conduction band lies too low. So four distorted starting structures were relaxed again at a k-point where that band lies 0.20 eV higher. None gave a settled structure with those electrons localised in the gap. A DX centre isn't ruled out."]}, "run_times": {"this_property": ["Our DFT code, r²SCAN single point (24 atoms, 32 k-points): 9 s on 4 vCPUs (AMD EPYC).", "Our DFT code, HSE06 single point with band energies, 3 runs (24 atoms, 64 k-points): from 3.4 min (bands at 6 k-points) to 3.6 min (bands at 8 k-points) on 16 vCPUs (AMD EPYC), summing to 10 min.", "Our DFT code, r²SCAN single point with band energies (24 atoms, 72 k-points, bands at 4 k-points): 16 s on 4 vCPUs (AMD EPYC).", "Our DFT code, r²SCAN DFPT permittivity and Born charges with their ground state (24 atoms, 30 k-points): 2.6 min on 16 vCPUs (AMD EPYC).", "Our DFT code, r²SCAN DFPT Γ-point phonons with their ground state (24 atoms, 30 k-points): 17 min on 16 vCPUs (AMD EPYC).", "pydefect, finite-size charge corrections, 9 runs: 2 to 4 s each on 4 vCPUs (AMD EPYC), summing to 32 s.", "Its runs, timed or not, include those on the perfect crystal, and any on an element, but not those behind its hull of competing phases."]}}